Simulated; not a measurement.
{"material": "amorphous In₅₇Sn₄₃ oxide", "family": "amorphous oxide semiconductors", "design": {"base": "Sn", "second": "In", "second_percent": 57, "third": null, "third_percent": 0, "fourth": null, "fourth_percent": 0}, "nominal_atomic_percent": {"In": 20.99, "O": 63.17, "Sn": 15.84}, "method": "One cell of this glass, which learned potentials quenched from the melt and DFT then relaxed. One cell's values scatter about the glass's. Springs kept the hot anions from pairing. So fast a quench leaves more disorder than a real glass has, and the composition may really crystallise or unmix. VASP then calculated the cells in r²SCAN+rVV10 at one k-point, without spin. A cell counts as relaxed if no force is over 0.15 eV/Å. A learned potential proposes how the ions follow a strain or a field, and directions in which it slides are pinned. That can leave one cell's modulus a fifth too high. The moduli are Voigt's averages, an upper bound. Neighbours are counted within 1.32 times the cation's usual distance to its three nearest anions, and their means are over the cations. The mean bond length averages each kind of bond's median. The formation energy is from the elements' crystals and molecules, whose runs had their own cutoff and k-meshes, with no correction. The electrons' responses are plain r²SCAN's. The spectrum is of independent electrons on a finer mesh, with the empty bands raised by HSE06's shift. Tauc's line is fitted where α is 30,000 to 200,000 per cm, and no gap is given where it ends well below the cells' lowest transitions. The index is at 633 nm, from ε∞ in a finite field, with that spectrum's dispersion.", "check_against_measurements": {"summary": "Against measurements on dense films and bulk glasses of oxides and oxynitrides, this method's mean error, and its root-mean-square error in a change, were: density 1% low and 5% (45 cases); Young's modulus 18% low and 21% (29 cases); index 1% high and 3% (34 cases); dielectric constant κ 3% low and 37% (76 cases); Tauc gap 13% low and 23% (31 cases, and 1 with no value). Over amorphous materials of all sorts, they were 1% high and 2% for 50 bond lengths, and 1% high and 13% for 53 coordination numbers. No formation energy or thermal conductivity was compared.", "properties": {"density": {"bar": "met", "least_change_taken_as_resolved": "12%"}, "Young's modulus": {"bar": "missed, with an error in a change of 21% (23% among films), against a bar of 11% and 64% for predicting no change", "least_change_taken_as_resolved": "26%"}, "refractive index": {"bar": "missed, with an error in a change of 4.1% among films, against a bar of 3.5% and 19% for predicting no change", "least_change_taken_as_resolved": "7%"}, "dielectric constant κ": {"bar": "missed, with an error in a change of 37% (45% among films), against a bar of 15% and 90% for predicting no change", "least_change_taken_as_resolved": "57%"}, "mean bond length": {"bar": "missed, with an error in a change of 2.7% among films, against a bar of 2% and 22% for predicting no change", "least_change_taken_as_resolved": "4%"}, "mean coordination number": {"bar": "missed, with an error in a change of 13% (15% among films), against a bar of 10% and 69% for predicting no change", "least_change_taken_as_resolved": "17%"}}}, "atoms_in_the_cell": {"In": 22, "O": 65, "Sn": 16}, "density_g_per_cm3": 6.635, "youngs_modulus_gpa": 119.458, "mean_coordination": 5.816, "mean_bond_length_angstrom": 2.123, "formation_energy_ev_per_atom": -1.778, "bulk_modulus_gpa": 118.187, "shear_modulus_gpa": 44.857, "failures": [], "structure_from_the_learned_potential": {"cubic_cell_side_angstrom": 11.108, "positions_angstrom": {"In": [[0.612, 8.049, 6.422], [1.173, 1.079, 7.358], [11.093, 3.725, 2.03], [8.692, 8.653, 4.099], [3.439, 6.479, 4.765], [2.248, 1.441, 10.774], [1.774, 9.658, 9.501], [9.258, 5.125, 7.273], [6.547, 2.614, 5.315], [3.475, 7.1, 8.216], [6.405, 8.172, 6.147], [7.803, 11.015, 10.799], [8.472, 0.696, 2.885], [4.287, 2.962, 7.899], [2.476, 10.195, 1.919], [8.081, 7.009, 0.528], [0.258, 6.787, 9.667], [2.908, 4.658, 10.356], [9.032, 11.024, 6.805], [8.744, 8.07, 8.753], [1.551, 4.736, 7.26], [3.699, 10.159, 5.284]], "O": [[3.494, 4.471, 4.431], [0.523, 5.735, 1.46], [10.915, 4.417, 6.306], [7.796, 1.614, 6.604], [6.794, 7.691, 9.6], [0.705, 4.702, 9.212], [0.857, 11.035, 2.889], [9.415, 6.493, 10.162], [8.669, 9.071, 10.808], [6.251, 4.283, 4.079], [1.027, 3.108, 3.89], [1.676, 8.058, 8.239], [1.333, 10.683, 0.152], [10.407, 6.953, 7.679], [7.403, 2.091, 10.555], [3.374, 4.947, 1.297], [11.008, 8.887, 9.939], [8.479, 3.976, 5.47], [3.754, 8.393, 1.301], [7.76, 6.389, 7.607], [1.95, 6.872, 3.366], [8.18, 9.097, 6.928], [9.428, 10.632, 4.458], [10.579, 7.956, 4.64], [6.397, 8.085, 1.283], [7.019, 5.219, 10.557], [4.596, 2.281, 5.919], [6.861, 0.107, 1.552], [3.743, 0.543, 0.919], [10.73, 1.423, 5.838], [5.582, 1.353, 8.446], [5.834, 3.107, 1.527], [9.422, 7.982, 2.123], [2.225, 2.843, 6.808], [9.542, 0.087, 1.135], [3.913, 2.35, 3.081], [3.385, 4.931, 8.258], [2.138, 6.489, 6.335], [9.477, 2.564, 3.157], [6.631, 1.298, 3.753], [10.092, 5.174, 3.608], [4.786, 6.42, 3.027], [4.624, 6.41, 9.987], [5.044, 9.898, 6.851], [0.007, 10.273, 6.827], [2.784, 0.187, 8.581], [5.223, 6.777, 7.192], [5.888, 10.211, 10.226], [2.281, 0.677, 5.369], [0.902, 8.449, 1.627], [3.838, 8.972, 9.422], [1.071, 3.075, 0.34], [4.531, 8.216, 4.876], [0.51, 1.597, 9.244], [6.272, 3.871, 8.046], [3.501, 2.777, 9.85], [2.139, 6.662, 10.553], [8.54, 0.422, 8.84], [4.292, 10.342, 3.201], [9.561, 3.554, 0.48], [1.813, 9.253, 5.125], [7.817, 5.305, 1.899], [7.688, 6.914, 4.754], [9.165, 3.456, 8.619], [6.752, 9.297, 4.108]], "Sn": [[10.345, 3.163, 4.885], [8.025, 5.199, 3.88], [4.781, 10.693, 8.644], [7.522, 3.725, 0.581], [7.493, 2.182, 8.535], [4.697, 4.34, 2.745], [2.858, 2.589, 4.808], [5.24, 8.298, 10.748], [11.041, 6.95, 2.971], [2.421, 6.761, 1.425], [5.329, 8.423, 2.965], [6.254, 5.82, 8.794], [5.246, 1.061, 2.219], [10.678, 3.194, 9.96], [0.442, 10.762, 4.763], [10.49, 9.509, 0.691]]}}, "structure_relaxed_by_dft": {"cubic_cell_side_angstrom": 11.1, "positions_angstrom": {"In": [[0.614, 8.048, 6.423], [1.174, 1.085, 7.347], [11.092, 3.725, 2.028], [8.692, 8.647, 4.109], [3.446, 6.483, 4.774], [2.25, 1.43, 10.765], [1.756, 9.661, 9.482], [9.242, 5.125, 7.269], [6.538, 2.623, 5.321], [3.463, 7.087, 8.244], [6.405, 8.148, 6.161], [7.8, 11.007, 10.792], [8.459, 0.69, 2.888], [4.279, 2.961, 7.899], [2.483, 10.182, 1.912], [8.09, 7.006, 0.538], [0.25, 6.778, 9.67], [2.842, 4.618, 10.368], [9.03, 11.018, 6.789], [8.739, 8.08, 8.746], [1.546, 4.738, 7.246], [3.709, 10.156, 5.283]], "O": [[3.491, 4.475, 4.434], [0.521, 5.732, 1.442], [10.898, 4.394, 6.315], [7.799, 1.61, 6.591], [6.785, 7.705, 9.57], [0.693, 4.692, 9.206], [0.851, 11.011, 2.873], [9.397, 6.48, 10.143], [8.659, 9.061, 10.812], [6.242, 4.285, 4.068], [1.029, 3.107, 3.886], [1.674, 8.057, 8.231], [1.326, 10.678, 0.151], [10.399, 6.946, 7.675], [7.396, 2.088, 10.542], [3.367, 4.947, 1.295], [10.995, 8.876, 9.939], [8.466, 3.971, 5.464], [3.758, 8.398, 1.3], [7.741, 6.395, 7.585], [1.953, 6.851, 3.366], [8.176, 9.095, 6.913], [9.431, 10.625, 4.457], [10.58, 7.949, 4.64], [6.399, 8.077, 1.283], [7.024, 5.215, 10.543], [4.589, 2.279, 5.918], [6.851, 0.102, 1.547], [3.738, 0.547, 0.921], [10.723, 1.418, 5.832], [5.58, 1.349, 8.427], [5.829, 3.11, 1.519], [9.424, 7.976, 2.13], [2.221, 2.845, 6.803], [9.538, 0.094, 1.139], [3.909, 2.358, 3.077], [3.366, 4.923, 8.279], [2.124, 6.485, 6.325], [9.478, 2.555, 3.15], [6.627, 1.313, 3.752], [10.088, 5.177, 3.61], [4.788, 6.425, 3.011], [4.628, 6.415, 9.998], [5.046, 9.876, 6.86], [0.012, 10.262, 6.827], [2.781, 0.2, 8.57], [5.197, 6.76, 7.187], [5.885, 10.209, 10.225], [2.284, 0.677, 5.351], [0.909, 8.44, 1.624], [3.82, 8.978, 9.43], [1.094, 3.089, 0.331], [4.545, 8.215, 4.879], [0.508, 1.594, 9.238], [6.269, 3.868, 8.039], [3.512, 2.761, 9.852], [2.14, 6.656, 10.537], [8.533, 0.404, 8.826], [4.301, 10.341, 3.2], [9.558, 3.536, 0.486], [1.826, 9.24, 5.116], [7.822, 5.295, 1.897], [7.666, 6.912, 4.74], [9.153, 3.449, 8.61], [6.761, 9.307, 4.1]], "Sn": [[10.335, 3.154, 4.882], [8.017, 5.195, 3.879], [4.775, 10.685, 8.644], [7.517, 3.72, 0.579], [7.488, 2.173, 8.521], [4.69, 4.346, 2.739], [2.857, 2.595, 4.803], [5.242, 8.297, 10.74], [11.042, 6.938, 2.971], [2.427, 6.765, 1.42], [5.338, 8.428, 2.966], [6.245, 5.819, 8.789], [5.243, 1.068, 2.216], [10.663, 3.186, 9.952], [0.453, 10.748, 4.753], [10.483, 9.506, 0.698]]}}, "run_times": ["melt and quench on the learned potential PET-MAD-S 1.6 (with VASP's single points, to correct its pressure), 5 runs (98 to 103 atoms): 2,922 to 6,776 s each on 16 vCPUs (AMD EPYC, Intel Xeon).", "r²SCAN+rVV10 relaxation in VASP, 6 runs (98 to 103 atoms): 561 to 5,392 s each on 16 vCPUs (AMD EPYC, Intel Xeon).", "r²SCAN response to a field in VASP, 4 runs (98 to 103 atoms): 1,830 to 4,574 s each on 16 vCPUs (AMD EPYC, Intel Xeon).", "r²SCAN+rVV10 force constants in VASP, 4 runs (98 to 103 atoms): 795 to 1,010 s each on 16 vCPUs (Intel Xeon).", "r²SCAN+rVV10 elastic constants in VASP, 6 runs (98 to 103 atoms): 1,243 to 3,330 s each on 16 vCPUs (AMD EPYC, Intel Xeon).", "HSE06 levels in VASP, 4 runs (98 to 103 atoms): 258 to 486 s each on 16 vCPUs (AMD EPYC, Intel Xeon).", "r²SCAN optical spectrum in VASP, 4 runs (98 to 103 atoms): 1,224 to 2,315 s each on 16 vCPUs (AMD EPYC, Intel Xeon).", "melt and quench on the learned potential PET-MAD-S 1.6 (98 atoms): 10,364 s on 4 vCPUs (Intel Xeon)."]}